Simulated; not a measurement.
{"formula": "Ga7AlAs8", "space_group": "F-43m", "property": "a dopant's or impurity's charge states, levels and formation energy", "of": {"defect": "Ge on As's site", "site": ["As", "16e", 0.875, 0.875, 0.875]}, "series": ["Guests on As's site in Ga7AlAs8 (F-43m)", "Ge on As's site in different crystals"], "results": {"r²SCAN": {"method": {"name": "r²SCAN supercell at one k-point, searched from several starting structures in PBEsol, corrected for its size, and set against HSE06's band edges, with the energies of the states that are stable or nearly so from a larger supercell of 128 atoms at four k-points", "program": "VASP 6.6.1 for the supercells and the alignment of the band edges, and our DFT code for the host's permittivities, gap in HSE06 and competing phases, with our own scripts for the search, the relaxations and the size correction", "known_error": "As it's run here, 23 levels of single acceptors were 0.20 eV from measured ones on average, or 48% of their mean depth, and mostly too deep. It gave no value for 1 more, which may be the harder ones. The tests of the method as it's run here weren't blind: the calculation, and our rules for which values count, were refined after results on those cases had been seen, though nothing was fitted to them. With earlier builds and no larger supercell, a blind test missed our pass mark on 15 acceptors, whose depths were 0.20 eV from measured ones on average (75% of the mean depth), and mostly too large. Formation energies were checked only for 8 interstitial 3d metals in Si, and were 0.43 eV (16%) from measured ones on average, and mostly too low.", "formation_energies": "They are VASP's, all shifted by under 0.01 eV, which is our DFT code's difference from it on single points at a charge of −1, each with its own elements. That is because VASP's PAW files here are lighter."}, "values": {"host_band_gap_in_HSE06_eV": 1.48, "stable_charges": [0, -1], "transition_levels": [{"charges": "0/-1", "rests_on": "a hydrogen-like model with r²SCAN's band mass", "above_valence_band_eV": 0.04, "below_conduction_band_eV": 1.45, "kind": "shallow acceptor"}], "formation_energy_with_fermi_level_at_valence_band_top_eV": {"0": 0.86, "-1": 0.9}, "formation_energy_with_fermi_level_in_mid_gap_eV": 0.16, "growth_for_these_energies": {"favours_the_defect": "most", "chemical_potentials_from_elements_at_0_K_eV": {"Ge": 0.0, "As": -0.9}, "in_equilibrium_with": ["elemental Ga", "elemental Ge", "solid GaAs from the Materials Project"]}}, "bader_charges": {"method": "Bader's partition of r²SCAN's density in our DFT code, on VASP's structures and spins, in units of e. They are usually much smaller than formal charges.", "by_the_cell's_charge": {"−1": {"guest": -0.43, "atom_that_it_replaces": -0.77, "nearest_neighbours": [{"element": "Ga", "count": 4, "mean_charge": 0.64, "in_the_perfect_crystal": 0.77}]}}}, "second_code": {"method": "Our DFT code repeated the stable states in r²SCAN as single points on VASP's structures and spins, with its own PAW files and its own energies of the elements. It then searched each for a lower electronic state, with the spin free and the atoms held. The structures, the band edges, any change in a larger supercell and any hydrogen-like estimate are taken from the first calculation, so those aren't checked.", "formation_energy_from_the_elements_in_mid_gap": {"VASP_eV": 1.06, "dft_eV": 1.06, "difference_as_percent": -0.4}, "search_by_charge": {"−1": "It found no state more than 0.05 eV lower."}}}, "HSE06": {"method": {"name": "HSE06 supercell at one k-point, with the atoms relaxed from where r²SCAN left them after a search in PBEsol, and corrected for its size, with r²SCAN's changes of energy in a larger supercell of 128 atoms at four k-points", "program": "Our DFT code, after the semilocal runs in VASP 6.6.1, with our own scripts for the search, the relaxations and the size correction", "known_error": "As it's run here, 22 levels of single acceptors were 0.12 eV from measured ones on average, or 29% of their mean depth. It gave no value for 2 more, which may be the harder ones. The tests of the method as it's run here weren't blind: the calculation, and our rules for which values count, were refined after results on those cases had been seen, though nothing was fitted to them."}, "values": {"host_band_gap_eV": 1.48, "stable_charges": [0, -1], "transition_levels": [{"charges": "0/-1", "above_valence_band_eV": 0.18, "below_conduction_band_eV": 1.31, "doubt": "Its hole may be widely spread, which in so small a cell makes it too deep"}]}}, "DD-RSH-CAM": {"method": {"name": "DD-RSH-CAM supercell at one k-point, with the atoms relaxed from where r²SCAN left them after a search in PBEsol, and corrected for its size, with r²SCAN's changes of energy in a larger supercell of 128 atoms at four k-points", "program": "Our DFT code, after the semilocal runs in VASP 6.6.1, with our own scripts for the search, the relaxations and the size correction", "known_error": "As it's run here, 20 levels of single acceptors were 0.53 eV from measured ones on average, or 122% of their mean depth, and mostly too deep. We count that as a miss. It gave no value for 4 more, which may be the harder ones. The tests of the method as it's run here weren't blind: the calculation, and our rules for which values count, were refined after results on those cases had been seen, though nothing was fitted to them."}, "values": {"host_band_gap_eV": 1.71, "stable_charges": [0, -1], "transition_levels": [{"charges": "0/-1", "above_valence_band_eV": 0.25, "below_conduction_band_eV": 1.46, "doubt": "Its hole may be widely spread, which in so small a cell makes it too deep"}]}}}, "agreement": "The functionals r²SCAN, HSE06 and DD-RSH-CAM agree that this defect can turn negative (an acceptor level), and that it is stable at a charge of 0 and −1. A level counts here however deep it is, and needn't dope the crystal. The one level that can be compared is (0/−1): r²SCAN, HSE06 and DD-RSH-CAM put it 3%, 12% and 15% of the way up their gaps, and differ by 12% of the gap. In r²SCAN it is taken as shallow, with a hydrogen-like model's depth. These results aren't independent: the hybrids start from r²SCAN's structures and spins, or from each other's, and try no other charge, and r²SCAN takes HSE06's band edges.", "formation_energy_from_the_elements_in_mid_gap": {"about": "The guest comes from its element at 0 K, and any atom that it replaces returns to its own, so no compound limits their chemical potentials. The Fermi level is in the middle of HSE06's gap, and each method has its own lowest charge there. The elements have r²SCAN's structures and magnetic orders in each method, but for weak moments and moves worth under 0.05 eV, and any change that r²SCAN found in a larger supercell is added in each. Unless it's noted otherwise, the r²SCAN and rev-vdW-DF2 values are VASP's, shifted by our DFT code's difference from it on single points in r²SCAN. The HSE06 value comes from the same code and supercells as its levels, with no dispersion forces. The rev-vdW-DF2 value comes from single points in VASP on r²SCAN's structures and spins, at each charge within 0.5 eV of the lowest in r²SCAN. HSE06's and rev-vdW-DF2's formation energies haven't been checked against measurements.", "r²SCAN": {"program": "VASP, shifted towards our DFT code", "charge": -1, "energy_eV": 1.06}, "HSE06": {"program": "our DFT code", "charge": -1, "energy_eV": 1.16, "by_charge_with_fermi_level_at_valence_band_top_eV": {"0": 1.73, "−1": 1.91}}, "rev-vdW-DF2": {"program": "VASP, shifted towards our DFT code", "charge": -1, "energy_eV": 0.91}, "agreement": {"on_the_sign": "they agree", "spread_eV": 0.25, "spread_as_percent_of_the_mean_size": 24}}, "explaining_quantities": {"about": "These are for the first supercell, and the charges that came out stable, except those whose energy is only an estimate. Each functional relaxes from the last one's structure, and stops once it's predicted to gain under 8 meV more (16 in r²SCAN, after its first step), so distances may be a few hundredths of an Å off its own minimum, or still the last one's. One k-point can split bonds that should be equal, by as much as 6% for a soft centre in a narrow gap, and so a splitting of that size doesn't show a real distortion. A guest's move off its site may be false too. Orbitals are Kohn–Sham ones at the supercell's one k-point, which misses the band edges, and count from that functional's own valence-band top with no correction for the cell's charge, so they aren't transition levels. The nearest atoms needn't all be bonded.", "host_band_edges_on_r²SCAN's_structure_with_the_mean_potentials_aligned": {"r²SCAN": {"valence_band_top_eV": 0.0, "conduction_band_bottom_eV": 1.06}, "HSE06": {"valence_band_top_eV": -0.17, "conduction_band_bottom_eV": 1.31}}, "host_static_permittivity_in_r²SCAN_principal_values": [13.1, 13.1, 13.1], "r²SCAN": {"moments_and_shares": "within VASP's atomic spheres", "nearest_atoms_of_the_replaced_atom_Å": {"Ga": [2.45, 2.46, 2.46, 2.46]}, "by_charge": {"-1": {"no_atom_moved_in_this_functional": true, "nearest_atoms_Å": {"Ga": [2.4, 2.4, 2.4, 2.41]}, "guest_off_its_site_Å": 0.02, "largest_move_of_a_host_atom_Å": 0.07, "the_cell's_moment_μB": 0, "highest_filled_orbital": {"eV": -0.03, "percent_on_the_guest": 9}, "lowest_empty_orbital": {"eV": 1.62, "percent_on_the_guest": 1}}}}, "HSE06": {"moments_and_shares": "Hirshfeld's and Voronoi's, in our DFT code", "nearest_atoms_of_the_replaced_atom_Å": {"Ga": [2.45, 2.46, 2.46, 2.46]}, "by_charge": {"0": {"nearest_atoms_Å": {"Ga": [2.41, 2.42, 2.42, 2.48]}, "guest_off_its_site_Å": 0.03, "largest_move_of_a_host_atom_Å": 0.05, "the_cell's_moment_μB": 1, "moment_on_the_guest_μB": 0.15, "highest_filled_orbital": {"eV": -0.1, "percent_on_the_guest": 7}, "lowest_empty_orbital": {"eV": 0.25, "percent_on_the_guest": 13}}, "-1": {"no_atom_moved_in_this_functional": true, "nearest_atoms_Å": {"Ga": [2.4, 2.4, 2.4, 2.41]}, "guest_off_its_site_Å": 0.02, "largest_move_of_a_host_atom_Å": 0.07, "the_cell's_moment_μB": 0, "highest_filled_orbital": {"eV": -0.06, "percent_on_the_guest": 8}, "lowest_empty_orbital": {"eV": 2.04, "percent_on_the_guest": 1}}}}, "DD-RSH-CAM": {"moments_and_shares": "Hirshfeld's and Voronoi's, in our DFT code", "nearest_atoms_of_the_replaced_atom_Å": {"Ga": [2.46, 2.46, 2.46, 2.46]}, "by_charge": {"0": {"nearest_atoms_Å": {"Ga": [2.42, 2.43, 2.43, 2.48]}, "guest_off_its_site_Å": 0.03, "largest_move_of_a_host_atom_Å": 0.05, "the_cell's_moment_μB": 1, "moment_on_the_guest_μB": 0.15, "highest_filled_orbital": {"eV": -0.08, "percent_on_the_guest": 9}, "lowest_empty_orbital": {"eV": 0.38, "percent_on_the_guest": 13}}, "-1": {"no_atom_moved_in_this_functional": true, "nearest_atoms_Å": {"Ga": [2.4, 2.4, 2.4, 2.41]}, "guest_off_its_site_Å": 0.02, "largest_move_of_a_host_atom_Å": 0.07, "the_cell's_moment_μB": 0, "highest_filled_orbital": {"eV": -0.04, "percent_on_the_guest": 9}, "lowest_empty_orbital": {"eV": 2.15, "percent_on_the_guest": 1}}}}}, "structure": {"host": {"relaxed_in": "r²SCAN", "relaxed_by": "our DFT code", "cell": {"a": 11.34}, "sites": [["Ga", "4a", 0, 0, 0], ["Ga", "24g", 0.0002, 0.25, 0.25], ["Al", "4b", 0.5, 0.5, 0.5], ["As", "16e", 0.3751, 0.3751, 0.3751], ["As", "16e", 0.875, 0.875, 0.875]], "starting_structure": "an ordered model of a disordered alloy, made by putting other elements into a structure from the Materials Project or the Crystallography Open Database and relaxing it with the learned potential PET-OMat"}, "defect_in_r²SCAN": {"supercell_vectors_Å": [[0.0, 11.34, 0.0], [-11.34, 0.0, 0.0], [0.0, 0.0, 11.34]], "the_16_nearest_atoms_from_the_guest_by_charge_Å": {"-1": [["Ga", 1.37, 1.37, 1.41], ["Ga", 1.38, -1.41, -1.37], ["Ga", -1.41, 1.38, -1.37], ["Ga", -1.39, -1.39, 1.39], ["As", 2.82, 2.82, 0.04], ["As", 2.82, -0.03, -2.82], ["As", -0.03, 2.82, -2.82], ["As", -2.85, 0.0, -2.83], ["As", 0.0, -2.85, -2.83], ["As", 2.82, -2.86, 0.01], ["As", -0.02, -2.84, 2.84], ["As", -2.86, 2.82, 0.01], ["As", 2.83, 0.0, 2.85], ["As", 0.0, 2.83, 2.85], ["As", -2.84, -0.02, 2.85], ["As", -2.85, -2.85, 0.03]]}}}, "notes": {"on all the methods": ["Charges from +1 to −1 were calculated, in a supercell of 64 atoms whose images lie 11.3 Å apart. There, at one mean-value k-point, away from Γ, VASP relaxed 26 defect structures with PBEsol, and then, with r²SCAN, the best at each charge that the defect held. A relaxation stops, often at its first step in the second functional, once it is predicted to gain under 4 meV more in the first or 8 meV in the second (16 after its first step), and that gain is counted. One that runs out of steps may have up to 50 meV left. The size correction (after Kumagai and Oba) uses a static permittivity of 13.1. Of the structures in PBEsol, 4 began from random distortions on the reported site, at a charge of −1. Where PBEsol left other forms near the best there, the lowest few were relaxed in r²SCAN too. That stage found no clearly lower state that is counted. Each of two sites of As had its own search through the charges. The numbers here are for the site As2, on which the defect costs least in r²SCAN, to within 0.05 eV, at a charge of −1.", "The levels on the other site are only for information, and are from r²SCAN's energies in the first supercell, counted from HSE06's valence-band top. On As1 it costs 0.13 eV more in mid-gap, and has (0/−1) shallow, about 0.036 eV from the valence-band top by a hydrogen-like model.", "Only the nearest neighbours are listed, so longer bonds may be left out.", "An element's sites are numbered in the order in which the structure lists them.", "Every value leaves out spin–orbit coupling, which in r²SCAN narrows the host's gap by 0.10 eV (10%).", "The host was relaxed with its symmetry kept. On a coarser k-mesh that both codes took, VASP's gap with the supercell's PAW files differs from our DFT code's in HSE06 by −0.015 eV (−1.0%), and in DD-RSH-CAM by −0.066 eV (−3.8%). The conduction-band bottom is set by our DFT code's gap, so depths below it from VASP's cells would change by as much against VASP's own.", "DD-RSH-CAM's share of exact exchange comes from the electronic permittivity in r²SCAN, and wasn't made self-consistent. Fitted to the screening in the random-phase approximation on r²SCAN's bands, its inverse range is 1.20 Å⁻¹.", "The search can still miss a lower structure. In 91 settled defects of a random sample, twelve further random starting structures at each charge that they held lowered the least energy at some Fermi level by over 0.1 eV in 11, in r²SCAN's first supercell. The median of those falls was 0.4 eV (17% of the gap), and the largest 1.9 eV. Counting unstable charges too, 27 of 424 states fell by over 0.1 eV. This record's values include no such further random structures.", "To scale any error here, 0.1 eV is 6.7% of this crystal's gap in HSE06. The tests and other runs of ours that the methods' notes cite mostly used earlier builds of the programs."], "on r²SCAN": ["Aligned by the mean electrostatic potential, HSE06's valence-band top lies 0.17 eV below r²SCAN's, and its conduction-band bottom 0.25 eV above r²SCAN's, whose gap is 1.06 eV with the supercell's settings. Unless it is said below, a deep level stays put while those edges move, so its depth changes by that edge's shift.", "With r²SCAN, VASP also relaxed the states that are stable or nearly so in a larger supercell, of 128 atoms whose images lie 16.0 Å apart, and corrected them likewise. That changed their energies by +0.01 eV at −1. In that cell they and the perfect crystal were last relaxed with four k-points in place of one, which by itself changed their energies by up to 0.01 eV. The results include those changes, while the structures are the first cell's. Any other charge takes the change of the nearest one that was repeated. Counting from the valence-band top, the first cell alone gave (0/−1) shallow, about 0.036 eV from the valence-band top by a hydrogen-like model.", "The level (0/−1) is shallow: no deeper state of its hole was found by a search that began in PBEsol, and a hydrogen-like model with a calculated band mass of 0.45 free-electron masses binds it by roughly 0.036 eV.", "At a charge of −1, it has 4 Ga at 2.40 Å, where As had 4 Ga at 2.46 Å.", "These energies put the crystal 2 meV per atom above its competing phases of other formulas, which is within the functional's error, so it is taken as level with them, which narrows the chemical potentials' range or fixes them.", "With the Fermi level less than 0.58 eV below the conduction-band bottom its energy is below zero, so it would form until it had pushed the Fermi level back.", "The chemical potentials rest on energies at 0 K in r²SCAN, by our DFT code, of the elements, the host and any competing phases, each relaxed within its symmetry and searched for lower magnetic states in small cells. Those phases were picked from lists of known and predicted crystals by earlier calculations and learned potentials' estimates, so one may have been missed. Unmeasured cells that seem to be only the host with a little of the guest weren't counted."], "on HSE06": ["Our DFT code then relaxed the perfect cell and two of the defect's structures in HSE06, on the same lattice. The perfect cell's atoms hardly moved. The valence-band top and the gap of 1.48 eV are HSE06's by our DFT code for the crystal's own cell, whose atoms were relaxed likewise, but on a k-mesh and with its symmetry kept. That hardly changed the gap.", "A carrier is widely spread in the hybrid. In so small a cell such a hole's exchange with itself and the size correction tend to make its level too deep, and it may really be shallow.", "At each structure's end our DFT code searched for a lower electronic state, with the net spin free. The atoms were held in that search, so it can miss a state that is lower only once they have moved. For the states that count it found none more than 0.03 eV lower.", "With r²SCAN, VASP also relaxed the states that are stable or nearly so in a larger supercell, of 128 atoms whose images lie 16.0 Å apart, and corrected them likewise. That changed their energies by +0.01 eV at −1. In that cell they and the perfect crystal were last relaxed with four k-points in place of one, which by itself changed their energies by up to 0.01 eV. HSE06 wasn't run in that cell, and its energies at those charges are given the same changes. Any other charge takes the change of the nearest one that was repeated.", "As the Fermi level rises through the gap, the defect's charge goes from 0 to −1. (0/−1) lies 0.18 eV above the valence-band top and 1.31 eV below the conduction-band bottom. No positive state was found to be stable in the gap.", "Counting from the valence-band top, the study from r²SCAN's energies, in the same gap, has (0/−1) shallow, about 0.036 eV from the valence-band top by a hydrogen-like model.", "At a charge of −1, it has 4 Ga at 2.40 Å, where As had 4 Ga at 2.46 Å. At a charge of 0, with one unpaired electron, it has 4 Ga at 2.41 to 2.48 Å, where As had 4 Ga at 2.46 Å.", "The defect's own relaxation in HSE06 gained 0.01 eV at 0 and 0.00 eV at −1. At a charge of 0 a carrier has a wide orbital, which in so small a cell gains up to 0.09 eV too much by exchange with itself, so it may be bound that much less.", "The following capture's numbers are only for information, and aren't settled, since a carrier has a wide orbital, which so small a cell confines. At a charge of 0 the defect can capture an electron from the conduction-band bottom, which frees 1.31 eV. The atoms then move, by 1.1 amu^½ Å in mass-weighted distance, and give 0.09 eV to phonons, so the emission peaks at 1.22 eV. They relax too little within the cell for the phonons' energy to be told from noise, but by a classical estimate the band is 0.16 eV wide at half its height at 300 K. As it came, that energy is 29 meV, for a Huang–Rhys factor of 2.9, which is only for information. The two states' parabolas cross 4.3 eV up, which is the classical barrier to capture without light. Any error in HSE06's gap passes into these energies."], "on DD-RSH-CAM": ["Our DFT code then relaxed the perfect cell and two of the defect's structures in DD-RSH-CAM, on the same lattice. The perfect cell's atoms moved by up to 0.01 Å, which gained 0.00 eV, and the defect's structures were given the same moves beforehand. The valence-band top and the gap of 1.71 eV are DD-RSH-CAM's by our DFT code for the crystal's own cell, whose atoms were relaxed likewise, but on a k-mesh and with its symmetry kept. That hardly changed the gap. DD-RSH-CAM's share of exact exchange falls from 100% at short range to 9% at long range, which is the inverse of the crystal's electronic permittivity, and is half way between at 0.4 Å.", "A carrier is widely spread in the hybrid. In so small a cell such a hole's exchange with itself and the size correction tend to make its level too deep, and it may really be shallow.", "At each structure's end our DFT code searched for a lower electronic state, with the net spin free. The atoms were held in that search, so it can miss a state that is lower only once they have moved. For the states that count it found none more than 0.03 eV lower.", "With r²SCAN, VASP also relaxed the states that are stable or nearly so in a larger supercell, of 128 atoms whose images lie 16.0 Å apart, and corrected them likewise. That changed their energies by +0.01 eV at −1. In that cell they and the perfect crystal were last relaxed with four k-points in place of one, which by itself changed their energies by up to 0.01 eV. DD-RSH-CAM wasn't run in that cell, and its energies at those charges are given the same changes. Any other charge takes the change of the nearest one that was repeated.", "As the Fermi level rises through the gap, the defect's charge goes from 0 to −1. (0/−1) lies 0.25 eV above the valence-band top and 1.46 eV below the conduction-band bottom. No positive state was found to be stable in the gap.", "Counting from the valence-band top, the study from r²SCAN's energies, in HSE06's gap of 1.5 eV, has (0/−1) shallow, about 0.036 eV from the valence-band top by a hydrogen-like model.", "At a charge of −1, it has 4 Ga at 2.40 Å, where As had 4 Ga at 2.46 Å. At a charge of 0, with one unpaired electron, it has 4 Ga at 2.42 to 2.48 Å, where As had 4 Ga at 2.46 Å.", "The defect's own relaxation in DD-RSH-CAM gained 0.01 eV at 0 and 0.00 eV at −1. At a charge of 0 a carrier has a wide orbital, which in so small a cell gains up to 0.15 eV too much by exchange with itself, so it may be bound that much less.", "The following capture's numbers are only for information, and aren't settled, since a carrier has a wide orbital, which so small a cell confines. At a charge of 0 the defect can capture an electron from the conduction-band bottom, which frees 1.46 eV. The atoms then move, by 1.1 amu^½ Å in mass-weighted distance, and give 0.09 eV to phonons, so the emission peaks at 1.37 eV. They relax too little within the cell for the phonons' energy to be told from noise, but by a classical estimate the band is 0.16 eV wide at half its height at 300 K. As it came, that energy is 29 meV, for a Huang–Rhys factor of 3.0, which is only for information. The two states' parabolas cross 5.4 eV up, which is the classical barrier to capture without light. Any error in DD-RSH-CAM's gap passes into these energies."]}, "run_times": ["HSE06 single point, with a search for lower states, in our DFT code, 2 runs (64 atoms): 180 to 608 s each on 8 vCPUs (AMD EPYC, Intel Xeon).", "HSE06 relaxation, with a search for lower states, in our DFT code, 3 runs (64 atoms): 117 to 522 s each on 8 vCPUs (AMD EPYC).", "HSE06 band edges of the host in our DFT code, 2 runs (16 atoms): 17 to 40 s each on 16 vCPUs (AMD EPYC, Intel Xeon).", "HSE06 relaxation of the host's own cell in our DFT code (16 atoms): 37 s on 16 vCPUs (Intel Xeon).", "DD-RSH-CAM single point, with a search for lower states, in our DFT code, 2 runs (64 atoms): 113 to 259 s each on 8 vCPUs (AMD EPYC).", "DD-RSH-CAM relaxation, with a search for lower states, in our DFT code, 3 runs (64 atoms): 169 to 667 s each on 8 vCPUs (AMD EPYC).", "DD-RSH-CAM band edges of the host in our DFT code (16 atoms): 20 s on 16 vCPUs (AMD EPYC).", "DD-RSH-CAM relaxation of the host's own cell in our DFT code (16 atoms): 61 s on 8 vCPUs (AMD EPYC).", "DD-RSH-CAM band edges of the host in our DFT code (16 atoms): 48 s on 8 vCPUs (AMD EPYC).", "HSE06 single point of a reference in our DFT code, 2 runs (2 atoms): 16 to 28 s each on 8 vCPUs (AMD EPYC).", "r²SCAN single point, with a search for lower states, in our DFT code, 2 runs (64 atoms): 49 to 52 s each on 8 vCPUs (AMD EPYC).", "r²SCAN single point of a reference in our DFT code, 2 runs (2 atoms): 4 to 5 s each on 8 vCPUs (AMD EPYC)."]}